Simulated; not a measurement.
{"formula": "SrGeO2S", "space_group": "Cmcm", "property": "refractive index and optical absorption", "method": {"name": "r²SCAN by independent particles, moved to HSE06's gap, without excitons, local fields, phonons or spin–orbit coupling", "program": "dft", "known_error": "In our tests on 54 crystals with direct gaps over 1.2 eV, it missed the refractive index measured below the gap by 3% on average, while Abbe numbers were about a quarter too high, and absorption near the edge was often only half the measured."}, "notes": ["The remaining notes are on the crystal's structure and ground state.", "The gap in r²SCAN is typically 20 to 30% too narrow, by our tests."], "structure": {"cell": {"a": 5.899, "b": 11.498, "c": 5.277}, "sites": [["Sr", "4c", 0, 0.1374, 0.25], ["Ge", "4c", 0, 0.5385, 0.25], ["O", "8e", 0.2892, 0, 0], ["S", "4c", 0, 0.7307, 0.25]], "relaxed_in": "r²SCAN", "starting_structure": "a calculated one from the Alexandria database"}, "values": {"refractive_index_at_long_wavelengths": 1.92, "electronic_permittivity": 3.67, "refractive_index_at_589_nm": 1.96, "refractive_index_at_589_nm_by_polarisation": {"along a": 1.94, "along b": 1.98, "along c": 1.95}, "birefringence_at_long_wavelengths": 0.03, "birefringence_at_589_nm": 0.037, "abbe_number": 33, "onset_of_direct_absorption_at_1_per_μm_eV": 4.37, "onset_above_band_gap_eV": 0.16, "onset_of_direct_absorption_at_10_per_μm_eV": 5.82, "direct_absorption_at_589_nm_per_μm": 0, "efficiency_of_an_ideal_solar_cell_0.5_μm_thick_by_direct_absorption_percent": 0.0}, "ground_state": {"method": "r²SCAN", "program": "dft", "energy_above_hull_meV_per_atom": 82, "magnetic_order": "none"}, "notes_on_the_results": {"notes": ["Every transition is moved up by 0.78 eV, which makes the least direct gap 4.22 eV, as in HSE06. That is also its band gap, to within 0.02 eV.", "The transition across r²SCAN's least direct gap, at Γ, is weak: its Kane energy 2|p|²/m is 0.81 eV, as a mean over polarisations (0.00 along a, 0.00 along b and 2.4 along c). The first transition at that point whose mean Kane energy is 1 eV or more lies 0.91 eV higher.", "Some polarisation reaches 1 per μm at 4.26 eV, and at 5.01 eV all of them do, a spread of 0.76 eV. By axis, it is first reached at 4.36 eV along a, 5.01 eV along b and 4.26 eV along c.", "Up to 11 eV, the mean ε₂, smoothed by 0.1 eV, has peaks of 5.8 at 8.0 eV and 5.6 at 9.7 eV.", "The onsets share the error of HSE06's gap. In our tests on crystals other than halides to which it gave 4 to 6 eV, HSE06 missed 14 measured band gaps by 0.4 eV on average, nearly always too narrow, and 28 edges of absorption by as much, either way."]}, "run_times": {"this_property": ["HSE06 single point with band energies (10 atoms, 36 k-points, bands at 1 k-point): 9 s on 16 vCPUs (AMD EPYC).", "r²SCAN single point with independent-particle optics (10 atoms, 96 k-points, 48-point k-mesh for the optics, 88 bands, k·p interpolation between the k-points): 36 s on 4 vCPUs (AMD EPYC).", "r²SCAN single point with independent-particle optics (10 atoms, 96 k-points, 1 k-point for the optics, 28 empty bands): 10 s on 4 vCPUs (AMD EPYC).", "Together these used 5.5 vCPU-minutes."]}}